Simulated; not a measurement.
{"formula": "InTe", "space_group": "R3m", "property": "relaxed structure and formation energy", "method": {"name": "r²SCAN+rVV10", "program": "dft", "known_error": "On layered crystals in our tests, it missed measured formation enthalpies by 0.08 eV per atom and volumes by 1.9% on average. Its competing phases and elements may have used one too. Put on one zero, their energies agreed within 0.13 meV per atom in nine of ten, but about one magnetic run in fifty ended in another state."}, "notes": ["A learned potential took the relaxation's first steps, and DFT finished it. No distortion of lower symmetry was looked for, except any that an order of spins or orbitals brings, so the crystal may be unstable against one.", "The values with spin–orbit coupling rest on a further run, with no atom moved. All the others leave it out.", "The hull is built from a list of measured and predicted phases of these elements, in the same method. Most of those were relaxed by a learned potential and then loosely by DFT, which in a few left the potential's cell as it was.", "A label such as In1 counts that element's sites, in the structure's order.", "The formation energy is relative to fcc In and trigonal Te.", "Without spin–orbit coupling, a narrow gap in r²SCAN+rVV10 of a compound of Sb, Te, Hg or Tl can be too wide as well as too narrow."], "caution": "Some of these results are doubtful; see the notes after them.", "structure": {"cell": {"a": 4.312, "c": 26.659}, "sites": [["In", "3a", 0, 0, 0], ["In", "3a", 0, 0, 0.1042], ["Te", "3a", 0, 0, 0.2816], ["Te", "3a", 0, 0, 0.4894]], "relaxed_in": "r²SCAN+rVV10", "before_relaxation": {"source": "a calculated one from the Open Quantum Materials Database", "space_group": "R3m", "cell": {"a": 4.376, "c": 27.839}, "sites": [["In", "3a", 0, 0, 0], ["In", "3a", 0, 0, 0.1012], ["Te", "3a", 0, 0, 0.2837], ["Te", "3a", 0, 0, 0.4842]]}}, "values": {"formation_energy_eV_per_atom": -0.438, "energy_above_hull_meV_per_atom": 0, "cohesive_energy_eV_per_atom": 3.01, "band_gap_eV": 0.72, "gap_is_direct": false, "least_direct_gap_eV": 0.75, "density_g_per_cm3": 5.63, "volume_Å3_per_atom": 35.77, "magnetic_order": "none", "formation_energy_with_spin_orbit_eV_per_atom": -0.434, "band_gap_with_spin_orbit_eV": 0.62, "least_direct_gap_with_spin_orbit_eV": 0.67, "dimensions_of_bonding": 2, "is_polar": true, "nearest_neighbours_Å": {"In–In": 2.78, "In–Te": 2.85}, "neighbours": {"In1": "1 In at 2.78 Å and 3 Te at 2.85 Å [InTe₃, with angles of 99°]", "In2": "1 In at 2.78 Å and 3 Te at 2.85 Å [InTe₃, with angles of 98°]", "Te1": "3 In at 2.85 Å", "Te2": "3 In at 2.85 Å"}, "lowest_mixture_of_other_formulas": [{"formula": "In4Te3", "space_group": "Pnnm", "share_of_atoms": 0.553, "formation_energy_eV_per_atom": -0.377, "structure_is_from": "the Materials Project"}, {"formula": "In7Te10", "space_group": "R32", "share_of_atoms": 0.447, "formation_energy_eV_per_atom": -0.424, "structure_is_from": "the Materials Project"}], "energy_above_that_mixture_meV_per_atom": -41}, "measured": ["Measured on InTe (tetragonal TlSe-type, I4/mcm): band gap 0.4 eV (77 K, scanning tunnelling spectroscopy).", "Measured on InTe (I4/mcm): band gap 0.22 eV (polycrystal, optical absorption).", "Measured on InTe (I4/mcm): density 6.29 g/cm³ (298 K).", "Measured on InTe (tetragonal, I4/mcm): density 6.29 g/cm³.", "Measured on InTe (I4/mcm): formation enthalpy -17.2 kcal/mol (298 K).", "Measured on InTe (I4/mcm): formation enthalpy -71.2 kJ/mol (298.15 K, direct synthesis in a calorimetric bomb).", "Measured on InTe (Fm-3m): volume 29.22 Å³/atom (diffraction)."], "notes_on_the_results": {"notes": ["Through its 3 Te, each In shares corners with 6 In (In–Te–In 98 to 99°).", "The strongest bonds, judged by their lengths, form layers, and the shortest contact between those is Te–Te at 4.17 Å.", "Another structure of this formula, one built by analogy with a form of InSe, in space group P-6m2, is level with the crystal, and has nearly the same volume.", "The relaxed crystal is itself among the listed phases, one built by analogy with a form of InSe.", "No moments survive from a start with parallel spins.", "The band gap is indirect, from the zone-boundary point k = (0, 0, 1.5) to the zone-boundary point k = (0, 0.5, 1). The least direct gap lies at the zone-boundary point k = (0, 0, 1.5). Here k is in the reciprocal axes of the conventional cell."]}, "run_times": {"relaxation_and_ground_state": ["The learned potential PET-MAD, first guess at the structure, which DFT may not use (4 atoms): 24 s on 4 vCPUs (AMD EPYC).", "r²SCAN+rVV10 single point, 2 runs (4 atoms): 6 s (100 k-points) and 9 s (81 k-points, spin-polarised) on 4 vCPUs (AMD EPYC).", "r²SCAN+rVV10 relaxation, 2 runs (4 atoms): 13 s (81 k-points, 7 steps) and 19 s (338 k-points, 5 steps) on 4 vCPUs (AMD EPYC).", "r²SCAN+rVV10 single point with band energies, 2 runs (4 atoms, 196 k-points): 8 s (bands at 9 k-points) and 17 s (bands at 88 k-points) on 4 vCPUs (AMD EPYC).", "r²SCAN+rVV10+SOC single point with band energies (4 atoms, 100 k-points, bands at 8 k-points): 13 s on 4 vCPUs (AMD EPYC).", "Together these used 7.3 vCPU-minutes."]}}